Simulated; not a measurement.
{"formula": "AgPuO4", "space_group": "C2/m", "property": "altermagnetism and spin splitting", "method": {"name": "r²SCAN+U (U = 1 eV on Pu)", "program": "dft", "known_error": "Its classing of a given order agreed with a second analysis for all 137 antiferromagnets in our tests, so it is as sure as the calculated order and structure."}, "notes": ["These values belong to the calculated collinear order, which may well not be the real one, and another order would have others.", "The values leave out spin–orbit coupling.", "The remaining notes are on the crystal's structure and ground state.", "The moments on plutonium are the spins alone, without the orbital moment, which opposes the spin and is usually as large or larger. The real moments on plutonium, and their order, may be quite different, or they may vanish.", "An order of f orbitals can distort a crystal far more here than it really does.", "r²SCAN+U can choose the wrong magnetic order, or give one to a crystal that really has none."], "caution": "The crystal's structure or ground state is in some doubt; see the notes after the results.", "values": {"is_altermagnet": false, "largest_spin_moment_within_a_sphere_μB": 1.64}, "structure": {"cell": {"a": 6.769, "b": 7.027, "c": 3.522, "beta": 91.5}, "sites": [["Ag", "2a", 0, 0, 0], ["Pu", "2d", 0, 0.5, 0.5], ["O", "4h", 0, 0.2385, 0.5], ["O", "4i", 0.3092, 0, 0.0044]], "relaxed_in": "r²SCAN+U (U = 1 eV on Pu)", "starting_structure": "a calculated one from the Alexandria database"}, "ground_state": {"method": "r²SCAN+U", "program": "dft", "energy_above_hull_meV_per_atom": 138, "magnetic_order": "antiferromagnetic"}, "notes_on_the_results": {"notes": ["In the calculated order, spins are parallel out to 3.52 Å, and opposed in all of the Pu–Pu pairs at 4.88 Å and in all at 5.97 Å. The real crystal's pattern can be another.", "It isn't an altermagnet, since a translation takes one spin's atoms to the other's, which makes the two spins' bands the same at every k-point. None of the orders that were searched is one.", "The remaining notes are on the crystal's structure and ground state.", "The crystal comes out as a metal with its U, which suits insulators: a U favours moments, and an order of charges or orbitals that would open a gap can be missed.", "Spin–orbit coupling takes the ground state's density of states at the Fermi level from 0.16 to 0.19 per eV per atom."]}}